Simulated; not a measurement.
{"formula": "Ni2Zn2Ge", "space_group": "P-3m1", "property": "relaxed structure and formation energy", "method": {"name": "r²SCAN", "program": "dft", "known_error": "On alloys and other crystals with few anions or none in our tests, it missed measured formation enthalpies by 0.05 eV per atom and volumes by 1.5% on average. Its competing phases and elements may have used any of our builds. Put on one zero, their energies agreed within 0.13 meV per atom in nine of ten, but about one magnetic run in fifty ended in another state."}, "notes": ["A learned potential took the relaxation's first steps, and DFT finished it. No distortion of lower symmetry was looked for, except any that an order of spins or orbitals brings, so the crystal may be unstable against one.", "The hull is built from a list of measured and predicted phases of these elements, in the same method. Most of those were relaxed by a learned potential and then loosely by DFT, which in a few left the potential's cell as it was.", "In our tests the cohesive energies of 22 transition metals missed by 0.4 eV per atom on average, and a compound carries its elements' errors in proportion.", "The states at the Fermi level are averaged over about 0.1 eV.", "The formation energy is relative to ferromagnetic fcc Ni, hcp Zn and diamond Ge.", "Our list of phases has no other structure of this formula, so none was compared."], "values": {"formation_energy_eV_per_atom": -0.221, "energy_above_hull_meV_per_atom": 17, "cohesive_energy_eV_per_atom": 3.45, "band_gap_eV": 0.0, "states_at_fermi_level_per_eV_per_atom": 0.41, "unenhanced_sommerfeld_coefficient_mJ_per_K2_per_mol_of_atoms": 0.97, "density_g_per_cm3": 7.92, "volume_Å3_per_atom": 13.45, "magnetic_order": "none", "dimensions_of_bonding": 3, "is_polar": false, "nearest_neighbours_Å": {"Ni–Ge": 2.36, "Ni–Zn": 2.48}, "neighbours": {"Ni": "3 Ge at 2.36 Å, 5 Zn (1 at 2.48, 1 at 2.52 and 3 at 2.59 Å) and 3 Ni at 2.62 Å", "Zn": "5 Ni (1 at 2.48, 1 at 2.52 and 3 at 2.59 Å), 3 Zn at 2.60 Å and 3 Ge at 2.95 Å", "Ge": "6 Ni at 2.36 Å and 6 Zn at 2.95 Å"}, "shortest_distances_of_other_pairs_Å": {"Ge–Ge": 3.94}, "lowest_mixture_of_other_formulas": [{"formula": "Ni16Zn53", "space_group": "Cmce", "share_of_atoms": 0.373, "formation_energy_eV_per_atom": -0.201, "structure_is_from": "the Materials Project"}, {"formula": "NiGe", "space_group": "Pnma", "share_of_atoms": 0.355, "formation_energy_eV_per_atom": -0.263, "structure_is_from": "the Materials Project"}, {"formula": "Ni6Zn5Ge", "space_group": "Immm", "share_of_atoms": 0.272, "formation_energy_eV_per_atom": -0.257, "structure_is_by_analogy": true}], "energy_above_that_mixture_meV_per_atom": 17}, "structure": {"cell": {"a": 3.94, "c": 5.001}, "sites": [["Ni", "2d", "1/3", "2/3", 0.1291], ["Zn", "2d", "1/3", "2/3", 0.6253], ["Ge", "1a", 0, 0, 0]], "relaxed_in": "r²SCAN", "before_relaxation": {"source": "a calculated one from the Alexandria database", "space_group": "P-3m1", "cell": {"a": 3.996, "c": 5.064}, "sites": [["Ni", "2d", "1/3", "2/3", 0.1281], ["Zn", "2d", "1/3", "2/3", 0.6239], ["Ge", "1a", 0, 0, 0]]}}, "notes_on_the_results": {"notes": ["The relaxed crystal is itself among the listed phases, one from Alexandria.", "No lower state came from starting with parallel spins."]}, "run_times": {"relaxation_and_ground_state": ["The learned potential PET-OMat, first guess at the structure, which DFT may not use (5 atoms): 9 s on 4 vCPUs (AMD EPYC).", "r²SCAN single point, 5 runs (5 atoms): from 3 s (144 k-points, spin-polarised) to 7 s (1,690 k-points) on 4 vCPUs (AMD EPYC), summing to 24 s.", "r²SCAN relaxation, 2 runs (5 atoms): 8 s (800 k-points, 5 steps) and 17 s (1,690 k-points, 6 steps) on 4 vCPUs.", "r²SCAN single point with band energies (5 atoms, 800 k-points, bands at 406 k-points): 7 s on 4 vCPUs (AMD EPYC 9R45).", "Together these used 4.3 vCPU-minutes."]}}